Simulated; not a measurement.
{"formula": "Sc3Mg2Pd3", "space_group": "Immm", "property": "plasma frequency and Fermi velocity", "method": {"name": "r²SCAN", "program": "The DFT code and BoltzTraP2 26.3.1", "known_error": "In our tests on 28 metals, its plasma frequencies missed the measured ones by 13% in the median and were mostly too high, most of all in the magnets Fe and FeSn, at 1.7 and 2.6 times the measured."}, "notes": ["BoltzTraP2 interpolated the bands from 1728 irreducible k-points. The sums over the Fermi surface are at 300 K, without spin–orbit coupling. The plasma frequency is Drude's, unscreened. All electrons are taken to have one mean free path λ, which isn't calculated. Correlations that make electrons heavier are left out."], "structure": {"cell": {"a": 3.251, "b": 4.731, "c": 19.712}, "sites": [["Sc", "2a", 0, 0, 0], ["Sc", "4j", 0.5, 0, 0.3824], ["Mg", "4i", 0, 0, 0.228], ["Pd", "2c", 0.5, 0.5, 0], ["Pd", "4j", 0.5, 0, 0.1139]], "relaxed_in": "r²SCAN", "starting_structure": "a calculated one from the Alexandria database"}, "values": {"plasma_frequency_eV": 4.8, "rms_fermi_velocity_1e5_m_per_s": 5.64, "resistivity_times_mean_free_path_1e-16_ohm_m2": 13.0, "lowest_plasma_frequency_eV": 4.33, "highest_plasma_frequency_eV": 5.07, "resistivity_times_mean_free_path_along_best_axis_1e-16_ohm_m2": 11.4, "resistivity_times_mean_free_path_along_worst_axis_1e-16_ohm_m2": 15.8}, "ground_state": {"method": "r²SCAN", "program": "dft", "energy_above_hull_meV_per_atom": 36, "magnetic_order": "none"}, "notes_on_the_results": {"notes": ["The plasma frequency is 5.07 eV along a, 4.98 along b and 4.33 along c, with a root mean square of 4.80. On their own k-mesh, these sums have 0.53 states per eV and atom at the Fermi level.", "The resistivity times λ is 11.4 × 10⁻¹⁶ Ω m² along a, 12.5 along b and 15.8 along c, with a harmonic mean of 13.0.", "The remaining notes are on the crystal's structure and ground state.", "Another structure of this formula, one from Alexandria in space group P6_3/mcm, lies 34 meV per atom below the crystal."]}, "run_times": {"this_property": ["r²SCAN single point with band energies (8 atoms, 336 k-points, bands at 98 k-points): 31 s on 4 vCPUs (Intel Xeon).", "r²SCAN single point with band energies, 7 runs (8 atoms, 336 k-points): from 14 s (bands at 268 k-points) to 28 s (bands at 320 k-points) on 16 vCPUs (Intel Xeon), summing to 2.5 min.", "BoltzTraP2, band interpolation and Boltzmann transport, 4 runs (8 atoms): from 8 s (7 bands, 627 irreducible k-points) to 21 s (7 bands, 1,728 irreducible k-points) on 4 vCPUs (AMD EPYC), summing to 49 s.", "Together these used 46 vCPU-minutes."]}}